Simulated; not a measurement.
{"formula": "InAlO3", "space_group": "P6_3/mmc", "property": "point defect", "of": {"defect": "Ni on In's site"}, "method": {"name": "r²SCAN supercell at one k-point, searched from several starting structures in PBEsol, corrected for its size, and set against HSE06's band edges", "program": "VASP 6.6.1, with our DFT code for the band edges and the permittivity, and pydefect 0.10.1 for the correction", "known_error": "Twenty-nine levels of Ti to Cu, nearly all in tetrahedral semiconductors, were 0.2 eV from measured ones on average, but both in gaps of over 3.5 eV were 0.8 too high; formation energies were 0.5 eV off for Schottky and Frenkel pairs, nearly all in halides, and a like calculation of neutral oxygen vacancies was 0.8 eV off."}, "notes": ["Charges from +1 to −3 were calculated, in a supercell of 90 atoms whose images lie 9.8 Å apart. There, at one mean-value k-point, away from Γ, VASP relaxed 22 defect structures with PBEsol, and then, with r²SCAN, the best at each charge that the defect held. A relaxation stops, often at its first step in the second functional, once it is predicted to gain under 4 meV more in the first or 8 meV in the second, and that gain is counted. One that runs out of steps may have up to 50 meV left. The size correction (after Kumagai and Oba) uses a static permittivity of 8.9 to 11.7 by axis.", "Only the nearest neighbours are listed, so longer bonds may be left out.", "The remaining notes are on the crystal's structure and ground state.", "The gap in r²SCAN is typically 20 to 30% too narrow, by our tests."], "caution": "Some of these results are doubtful; see the notes after them.", "structure": {"cell": {"a": 3.251, "c": 11.871}, "sites": [["In", "2a", 0, 0, 0], ["Al", "2c", "1/3", "2/3", 0.25], ["O", "2b", 0, 0, 0.25], ["O", "4f", "1/3", "2/3", 0.0917]], "relaxed_in": "r²SCAN", "starting_structure": "a calculated one from the Materials Project"}, "values": {"stable_charges": null, "transition_levels": null, "formation_energy_with_fermi_level_at_valence_band_top_eV": null, "formation_energy_with_fermi_level_in_mid_gap_eV": null}, "ground_state": {"method": "r²SCAN", "program": "our DFT code", "energy_above_hull_meV_per_atom": 32, "magnetic_order": "none"}, "notes_on_the_results": {"notes": ["The band edges are HSE06's, by our DFT code, 4.1 eV apart. Aligned by the mean electrostatic potential, HSE06's valence-band top lies 0.84 eV below r²SCAN's, and its conduction-band bottom 0.17 eV above r²SCAN's, whose gap is 3.05 eV with the supercell's settings. Unless it is said below, a deep level stays put while those edges move, so its depth changes by that edge's shift.", "The defect's levels aren't settled, since at a charge of −3 a run didn't finish or didn't settle.", "The study goes on without counting those runs of the defect, so none of the numbers below is settled. That leaves no calculated state at a charge of −3, though one there may be stable. It may lie far lower, so any formation energy below may be far too high, and any charge beyond those that were calculated is a guess. As the Fermi level rises through the gap, the defect's charge goes from +1 to 0, then −1. (+1/0) lies 1.50 eV above the valence-band top and 2.55 eV below the conduction-band bottom. (0/−1) lies 1.96 eV above the valence-band top and 2.10 eV below the conduction-band bottom.", "At a charge of −1, with two unpaired electrons and 85% of the atoms' spin on one Ni, it has 6 O at 2.11 Å, where In had 6 O at 2.17 Å. At a charge of 0, with one unpaired electron and 76% of the atoms' spin on one Ni, it has 6 O at 1.96 to 2.12 Å, where In had 6 O at 2.17 Å. At a charge of +1, it has 6 O at 1.94 Å, where In had 6 O at 2.17 Å.", "Formation energy, not settled: 0.89 eV with the Fermi level in mid-gap (−0.55 eV at the valence-band top and −1.14 eV at the conduction-band bottom), under the conditions of growth that favour the defect most, with chemical potentials, counted from the elements at 0 K, of −1.32 eV for Ni and −2.98 eV for In, in equilibrium with O₂ gas at 1000 K and 1 bar, solid Al₂O₃ from the Materials Project, solid In₂O₃ from the Materials Project and solid NiAl₂O₄ from OQMD. Where the energy is below zero, the defect would form until it had moved the Fermi level. These energies put the crystal 32 meV per atom above its competing phases of other formulas, so it is taken as level with them, which narrows the chemical potentials' range or fixes them.", "At a charge of 0 the defect can capture an electron from the conduction-band bottom, which frees 2.10 eV. Its luminescence isn't settled, since its levels aren't, so these numbers are only for information. The atoms then move, by 1.6 amu^½ Å in mass-weighted distance, and give 1.18 eV to phonons, so the emission peaks at 0.92 eV. Of that relaxation, 0.32 eV is the correction for the cell's size, mostly for the ions' polarisation beyond it. The motion and its forces are only those within the cell. By the forces that set off that motion, the phonons' mean energy is 68 meV, and so the Huang–Rhys factor is 17. That makes the band 0.67 eV wide at half its height in the cold, and 0.72 eV at 300 K. The two states' parabolas cross 0.18 eV up, which is the classical barrier to capture without light. Any error in HSE06's gap passes into these energies.", "At a charge of −3 at least one starting structure didn't settle, or rearranged the whole cell, and is left out. Where Ni has a partly filled d or f shell, its levels are less sure, since r²SCAN misplaces such a shell.", "The remaining notes are on the crystal's structure and ground state.", "An estimate puts this formula's other structure higher. It rests on a stored DFT result in our DFT code's r²SCAN+rVV10, shifted by a fit to the scale of our DFT code's r²SCAN. Only the shift depends on a structure that a learned potential relaxed."]}, "run_times": {"this_property": ["Our DFT code, r²SCAN single point (10 atoms, 98 k-points): 3 s on 4 vCPUs (AMD EPYC 9R45).", "Our DFT code, HSE06 single point with band energies (10 atoms, 72 k-points, bands at 1 k-point): 7 s on 16 vCPUs (AMD EPYC).", "Our DFT code, r²SCAN single point with band energies (10 atoms, 243 k-points, bands at 4 k-points): 6 s on 4 vCPUs (AMD EPYC 7R13).", "Our DFT code, r²SCAN DFPT Γ-point phonons, permittivity and Born charges with their ground state (10 atoms, 98 k-points, further k-points of its own for the field's response): 20 s on 4 vCPUs (AMD EPYC 9R45).", "pydefect, finite-size charge corrections, 23 runs: 2 to 3 s each on 4 vCPUs, summing to 49 s.", "Its runs, timed or not, include those on the perfect crystal, and any on an element, but not those behind its hull of competing phases."]}}